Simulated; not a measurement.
{"formula": "AlV2F9", "space_group": "P-3m1", "property": "magnetic ground state among collinear orders", "method": {"name": "r²SCAN+U (U = 1 eV on V)", "program": "dft", "known_error": "On oxides and halides with a U in our tests, it told rightly whether a magnet has a net moment or is an antiferromagnet in 158 of 184, missed measured ordered moments by 0.3 μB on average, and gave an order to 10 of 11 that really have none. Its competing phases and elements may have used one too. Put on one zero, their energies agreed within 0.13 meV per atom in nine of ten, but about one magnetic run in fifty ended in another state."}, "notes": ["The moments are spins alone, and a site's is that within a sphere whose radius is about 0.4 of its atom's shortest bond.", "In our tests on five chlorides and bromides, the gap in r²SCAN with a U was up to 1.5 eV too narrow. We have tested no fluoride, whose gap may be several eV too narrow."], "caution": "Some of these results are doubtful; see the notes after them.", "values": {"magnetic_order": "antiferromagnetic", "kind_of_order_is_decided_in_this_method": false, "net_moment_μB_per_formula_unit": 0.0, "site_moments_μB": {"V": [1.53, -1.53]}, "list_of_orders": [{"order": "spins opposed in all of the V–V pairs at 3.86 Å and none at 5.25 Å", "energy_meV_per_magnetic_atom": -15.8}, {"order": "the ground state's order (spins opposed in all of the V–V pairs at 3.86 Å and all at 5.25 Å)", "energy_meV_per_magnetic_atom": -15.7}, {"order": "spins opposed in 2/3 of the V–V pairs at 3.86 Å and 1/3 at 5.25 Å", "energy_meV_per_magnetic_atom": -10.7}, {"order": "spins opposed in 2/3 of the V–V pairs at 3.86 Å and 2/3 at 5.25 Å", "energy_meV_per_magnetic_atom": -10.6}, {"order": "parallel spins", "energy_meV_per_magnetic_atom": 0}]}, "structure": {"cell": {"a": 5.348, "c": 6.552}, "sites": [["Al", "1a", 0, 0, 0], ["V", "2d", "1/3", "2/3", 0.3238], ["F", "3f", 0.5, 0, 0.5], ["F", "6i", 0.1597, 0.8403, 0.1575]], "relaxed_in": "r²SCAN+U (U = 1 eV on V)", "starting_structure": "a calculated one, made by putting other elements into a structure from the Materials Project or the Crystallography Open Database and relaxing it with the learned potential PET-OMat"}, "ground_state": {"method": "r²SCAN+U", "program": "dft", "energy_above_hull_meV_per_atom": 24}, "notes_on_the_results": {"notes": ["By their coarse meshes of k-points, the list's energies can be several meV off.", "The magnetic order is undecided, since a last start reached a state below the one that is given, and no other orders were tried there. Spins are opposed in all of the V–V pairs at 3.86 Å and in all at 5.25 Å. The spins form alternating (001) layers, 2.3 to 4.2 Å apart. The pairs that F bridges at over 140° are V–F–V at 3.86 Å (180°), all opposed.", "This is the lowest state, but for one that is told of below, found from 11 collinear starts. The list's distances and energies, per V, are from rougher runs with fewer k-points, on the structure relaxed from parallel spins. With the full k-points, and relaxed only where that promised a gain, this state lies 15.6 meV per V below parallel spins. Relaxing this order promised next to no gain, so its structure is the one to which the parallel start relaxed. The order that is lowest in the list has no final run to set against this one, so the pattern of the opposed spins is in doubt. The list leaves out further states, from −5.4 up.", "Relaxed from bonds that are long and short in turn from ion to ion, which the starting structure's symmetry forbids, the crystal reaches a state with parallel spins that lies 7.2 meV per V below the state that is given, with a gap of about 1.5 eV. That shifts atoms by up to 0.10 Å, and the gain includes any tilts or other moves that come with it. So it would distort, and the values are the undistorted crystal's.", "The electrons with a U may settle in several states, and this is the lowest that a search found in this cell."]}}